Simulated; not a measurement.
{"formula": "V5(PO4)2(P2O7)2", "space_group": "P2_1/c", "property": "Bader charges", "method": {"name": "r²SCAN+U (U = 1 eV on V), with Bader's analysis of the density", "program": "our DFT code", "known_error": "In our tests on over 100 crystals, our DFT code's and VASP's mean charges of an element differed by 0.01 e in the median, and by about 0.3 e at most, in perchlorates, where our DFT code's match a calculation with all the electrons."}, "notes": ["Sites are numbered by element in the order of the structure's list, and are given only where an element's atoms differ by 0.05 e or more.", "A Bader charge is not an oxidation state: in a salt it's usually smaller, and in an alloy it also counts how the atoms share the space.", "Our own script averages the atoms' charges, and gives any maximum of the density on a bond between two like atoms of a non-metal or metalloid to those atoms.", "Electrons between the atoms, as in an electride, count as an atom's unless the density has a maximum there.", "The remaining notes are on the crystal's structure and ground state.", "r²SCAN+U can choose the wrong magnetic order, or give one to a crystal that really has none."], "caution": "The crystal's structure or ground state is in some doubt; see the notes after the results.", "values": {"mean_charges_e": {"V": 1.96, "P": 3.89, "O": -1.51}, "charges_of_unlike_sites_e": {"V1": 2.0, "V2": 1.84, "V3": 2.06, "O1": -1.47, "O2": -1.49, "O3": -1.5, "O4": -1.53, "O5": -1.53, "O6": -1.51, "O7": -1.51, "O8": -1.6, "O9": -1.48, "O10": -1.5, "O11": -1.46}, "mean_basin_volumes_Å3": {"V": 8.5, "P": 2.8, "O": 15.4}}, "structure": {"cell": {"a": 12.627, "b": 6.59, "c": 10.408, "beta": 104.04}, "sites": [["V", "2a", 0, 0, 0], ["V", "4e", 0.1374, 0.2545, 0.2869], ["V", "4e", 0.3329, 0.0083, 0.805], ["P", "4e", 0.0869, 0.7352, 0.7786], ["P", "4e", 0.2592, 0.1136, 0.0747], ["P", "4e", 0.4188, 0.6967, 0.5967], ["O", "4e", 0.0012, 0.2053, 0.858], ["O", "4e", 0.0033, 0.714, 0.3639], ["O", "4e", 0.1489, 0.5431, 0.8233], ["O", "4e", 0.1609, 0.5825, 0.2724], ["O", "4e", 0.1641, 0.5296, 0.5542], ["O", "4e", 0.2456, 0.2168, 0.6701], ["O", "4e", 0.2738, 0.1923, 0.9409], ["O", "4e", 0.3689, 0.4925, 0.646], ["O", "4e", 0.3704, 0.6303, 0.1591], ["O", "4e", 0.3842, 0.6983, 0.4472], ["O", "4e", 0.4593, 0.1764, 0.8475]], "relaxed_in": "r²SCAN+U (U = 1 eV on V)", "starting_structure": "a calculated one from the Materials Project"}, "ground_state": {"method": "r²SCAN+U", "program": "our DFT code", "energy_above_hull_meV_per_atom": 31, "magnetic_order": "ferrimagnetic", "kind_of_order_is_decided_in_this_method": false}, "notes_on_the_results": {"notes": ["The basins leave out 5% of the cell, where the density is under 0.001 electrons per bohr³.", "The remaining notes are on the crystal's structure and ground state.", "The magnetic order is undecided, since the lowest states are too close to rank with confidence.", "The ground state's Fermi level lies about 0.1 eV above a gap of about 0.8 eV, with 2 electrons between them for every 66 atoms, and about 0.6 eV below a gap of about 1.1 eV, with 8 holes between them for every 66 atoms.", "The crystal comes out as a metal with its U, which suits insulators: a U favours moments, and an order of charges or orbitals that would open a gap can be missed."]}, "run_times": {"this_property": ["Our DFT code, r²SCAN+U single point with Bader charges (66 atoms, 120 k-points, spin-polarised): 11 min on 16 vCPUs (AMD EPYC)."]}}